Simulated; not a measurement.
{"formula": "GdCuO2", "space_group": "P6_3/mmc", "property": "infrared spectrum", "method": {"name": "PBEsol, from the harmonic vibrations at Γ and the Born charges", "program": "dft", "known_error": "In our tests of r²SCAN on 200 measured infrared and Raman lines of 41 crystals, half of the frequencies were within 1.6% and nine in ten within 7%, soft ones worst, but no intensity was compared with a measurement; none of those tests was in PBEsol."}, "notes": ["By symmetry, the optical modes are A1g + E1g + 2E2g, seen in Raman spectra alone; 2A2u + 2E1u, seen in infrared spectra alone; and 2B1g + 2B2u + 2E2u, seen in neither.", "The magnetic order has less symmetry than the atoms, and the modes are averaged over its domains, so any splitting that it causes is left out.", "The lines are at their harmonic, transverse frequencies. Stability away from Γ wasn't calculated. Only some are described one by one, mostly the strongest. Intensities are areas, averaged over directions and for a mole of the formula as it's written. A relative one has the largest as 100, and is null where symmetry forbids the line. Brackets give the direction of the field that is absorbed. Only the main shares of the kinetic energy are given. A line with no motion named may still stretch bonds.", "The remaining notes are on the crystal's structure and ground state.", "r²SCAN binds monovalent Cu in oxides too weakly against divalent Cu and the metal, by about 0.1 eV for each Cu atom in our test against measurement. So it makes Cu₂O unstable against CuO and Cu, though the real one is stable.", "The gap in r²SCAN is typically 20 to 30% too narrow, by our tests.", "r²SCAN can choose the wrong magnetic order, or give one to a crystal that really has none."], "structure": {"cell": {"a": 3.612, "c": 11.331}, "sites": [["Gd", "2a", 0, 0, 0], ["Cu", "2c", "1/3", "2/3", 0.25], ["O", "4f", "1/3", "2/3", 0.0909]], "relaxed_in": "r²SCAN", "starting_structure": "a calculated one from the Open Quantum Materials Database"}, "values": {"infrared_active_lines": 4, "strongest_line_cm-1": 298, "its_intensity_km_per_mol": 1318, "total_intensity_km_per_mol": 2144, "highest_polar_longitudinal_frequency_cm-1": 702, "lines": [{"frequency_cm-1": 28, "symmetry": "E2u", "relative_intensity": null, "raman_active": false, "kinetic_energy": "Gd 84%, O 16%"}, {"frequency_cm-1": 112, "symmetry": "E1u (⊥ c)", "relative_intensity": 6, "raman_active": false, "kinetic_energy": "Cu 71%, Gd 29%"}, {"frequency_cm-1": 206, "symmetry": "A2u (∥ c)", "relative_intensity": 11, "raman_active": false, "kinetic_energy": "Cu 47%, Gd 38%, O 16%", "motion": "shifts CuO₂ groups"}, {"frequency_cm-1": 298, "symmetry": "E1u (⊥ c)", "relative_intensity": 100, "raman_active": false, "kinetic_energy": "O 87%", "motion": "bends CuO₂ groups"}, {"frequency_cm-1": 625, "symmetry": "A2u (∥ c)", "relative_intensity": 46, "raman_active": false, "kinetic_energy": "O 71%, Cu 28%", "motion": "stretches Cu–O antisymmetrically"}, {"frequency_cm-1": 721, "symmetry": "B1g", "relative_intensity": null, "raman_active": false, "kinetic_energy": "O 81%, Cu 19%", "motion": "stretches Cu–O antisymmetrically"}], "all_absorbing_lines_cm-1": [112, 206, 298, 625], "their_relative_intensities": [6, 11, 100, 46]}, "ground_state": {"method": "r²SCAN", "program": "dft", "energy_above_hull_meV_per_atom": 21, "magnetic_order": "antiferromagnetic"}, "notes_on_the_results": {"notes": ["Perturbation theory here doesn't take r²SCAN with spin, so the crystal was relaxed again in PBEsol. These results are for that crystal, and the structure that is given is the one from which it began. The new cell is 2.0% smaller, and its gap on the k-mesh is 2.39 eV.", "The Born charges, as means over directions and each element's atoms, are 4.10 for Gd, 0.33 for Cu and −2.22 for O."]}, "run_times": {"this_property": ["PBEsol single point (32 atoms, 16 k-points, spin-polarised): 54 s on 4 vCPUs (Intel Xeon).", "PBEsol single point (32 atoms, 72 k-points, spin-polarised): 25 s on 16 vCPUs (AMD EPYC).", "PBEsol relaxation (32 atoms, 16 k-points, spin-polarised, 6 steps): 97 s on 16 vCPUs (AMD EPYC).", "PBEsol single point with band energies, 3 runs (32 atoms, 72 k-points, spin-polarised): from 27 s (bands at 6 k-points) to 56 s (bands at 60 k-points) on 16 vCPUs (AMD EPYC), summing to 2.1 min.", "PBEsol DFPT Γ-point phonons, permittivity and Born charges with their ground state (32 atoms, 36 k-points, 144-point k-mesh for the field's response in a reduced basis, spin-polarised): 1.8 h on 16 vCPUs (Intel Xeon).", "Together these used 29 vCPU-hours."]}}